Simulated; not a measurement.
{"formula": "BiS2", "space_group": "C2/m", "property": "point defect", "of": {"defect": "F on S's site", "site": ["S", "4i", 0.1565, 0, 0.8409]}, "method": {"name": "r²SCAN+rVV10 supercell at one k-point, searched from several starting structures in PBEsol, corrected for its size, and set against HSE06's band edges", "program": "VASP 6.6.1, with our DFT code for the band edges and the permittivity, and pydefect 0.10.1 for the correction", "known_error": "Twenty donors' levels were 0.15 eV from measured ones on average, but the seven deeper than 0.1 eV were 0.4 off and the worst 1.4; formation energies were 0.5 eV off for Schottky and Frenkel pairs, nearly all in halides, and a like calculation of neutral oxygen vacancies was 0.8 eV off."}, "notes": ["Charges from +1 to −1 were calculated, in a supercell of 48 atoms whose images lie 10.0 Å apart. There, at one mean-value k-point, away from Γ, VASP relaxed 14 defect structures with PBEsol, and then, with r²SCAN+rVV10, the best at each charge that the defect held. A relaxation stops, often at its first step in the second functional, once it is predicted to gain under 4 meV more in the first or 8 meV in the second, and that gain is counted. One that runs out of steps may have up to 50 meV left. The size correction (after Kumagai and Oba) uses a static permittivity of 18 to 112 by axis. Of three sites it is on the one that is lowest at a charge of +1, by 0.44 and 0.52 eV in PBEsol. Its other charges were started only there, and on another site its levels may differ. Of the four sites that S has, only three were calculated.", "F₂ is taken as no richer than at 1000 K and 1 bar, and all else is at 0 K.", "Only the nearest neighbours are listed, so longer bonds may be left out.", "The remaining notes are on the crystal's structure and ground state.", "Without spin–orbit coupling, the gap in r²SCAN+rVV10 of a compound of Pb, Bi or Po can be far wider than the real one, as it is in PbTe and Bi₂Te₃.", "With spin–orbit coupling a gap in r²SCAN+rVV10 is usually too narrow, so it needn't be nearer the real one than the gap without."], "caution": "Some of these results are doubtful; see the notes after them.", "structure": {"cell": {"a": 15.835, "b": 4.021, "c": 11.403, "beta": 127.46}, "sites": [["Bi", "4i", 0.1053, 0, 0.3844], ["Bi", "4i", 0.203, 0, 0.1047], ["S", "4i", 0.1565, 0, 0.8409], ["S", "4i", 0.2866, 0, 0.6509], ["S", "4i", 0.4229, 0, 0.4653], ["S", "4i", 0.4642, 0, 0.052]], "relaxed_in": "r²SCAN+rVV10", "starting_structure": "a calculated one from the Materials Project"}, "values": {"host_band_gap_eV": 1.69, "stable_charges": [1, -1], "transition_levels": [{"charges": "+1/-1", "above_valence_band_eV": 1.46, "below_conduction_band_eV": 0.23}], "formation_energy_with_fermi_level_at_valence_band_top_eV": {"+1": 0.02, "-1": 2.94}, "formation_energy_with_fermi_level_in_mid_gap_eV": 0.86, "growth_for_these_energies": {"favours_the_defect": "most", "chemical_potentials_from_elements_at_0_K_eV": {"F": -3.18, "S": 0.0}, "in_equilibrium_with": ["the phases into which the crystal would decompose, in its place", "elemental S", "solid Bi₂S₃ from the Materials Project", "solid BiF₃ from the Materials Project"]}}, "ground_state": {"method": "r²SCAN+rVV10", "program": "our DFT code", "energy_above_hull_meV_per_atom": 11, "magnetic_order": "none"}, "notes_on_the_results": {"notes": ["Aligned by the mean electrostatic potential, HSE06's valence-band top lies 0.27 eV below r²SCAN+rVV10's, and its conduction-band bottom 0.13 eV above r²SCAN+rVV10's, whose gap is 1.30 eV with the supercell's settings. These values leave out spin–orbit coupling, which narrows the ground state's gap by 0.40 eV. Unless it is said below, a deep level stays put while those edges move, so its depth changes by that edge's shift.", "The level (+1/−1) takes more than one electron at once (negative U), and there the charge 0 lies 0.19 eV higher with its electron self-trapped (and its self-interaction taken out).", "At a charge of +1, it has 3 Bi at 2.30 to 2.66 Å, where S had 3 Bi at 2.63 to 2.78 Å, and lies 0.6 Å off the site. At a charge of −1, it has 2 Bi at 2.36 to 2.44 Å and 1 S at 2.81 Å, where S had 3 Bi at 2.63 to 2.78 Å (of which 1 Bi is now 3.50 Å away), and lies 1.1 Å off the site.", "These energies put the crystal 11 meV per atom above its competing phases of other formulas, which is within the functional's error, so it is taken as level with them, which narrows the chemical potentials' range or fixes them.", "These further numbers aren't settled. The distortion that traps the electron costs 1.04 eV, so that its light would peak at 0.62 eV.", "With the Fermi level at the valence-band top, the formation energy is 1.67 eV at a charge of 0. By these runs that charge is never stable."]}, "run_times": {"this_property": ["Our DFT code, r²SCAN single point, 2 runs (12 atoms): 6 s (40 k-points) and 11 s (135 k-points) on 4 vCPUs.", "Our DFT code, r²SCAN single point with band energies, 3 runs (12 atoms, 40 k-points): from 6 s (bands at 63 k-points) to 8 s (bands at 87 k-points) on 16 vCPUs (AMD EPYC), summing to 21 s.", "Our DFT code, r²SCAN single point with band energies, 2 runs (12 atoms): 9 s (81 k-points, bands at 4 k-points) and 11 s (40 k-points, bands at 26 k-points) on 4 vCPUs (AMD EPYC).", "Our DFT code, HSE06 single point with band energies (12 atoms, 81 k-points, bands at 8 k-points): 4.2 min on 16 vCPUs (AMD EPYC).", "Our DFT code, r²SCAN DFPT Γ-point phonons, permittivity and Born charges with their ground state (12 atoms, 60 k-points, further k-points of its own for the field's response): 75 s on 16 vCPUs (AMD EPYC).", "Our DFT code, r²SCAN DFPT Γ-point phonons with their ground state (12 atoms, 240 k-points): 70 s on 16 vCPUs (AMD EPYC).", "pydefect, finite-size charge corrections, 16 runs: 2 to 3 s each on 4 vCPUs, summing to 35 s.", "Its runs, timed or not, include those on the perfect crystal, and any on an element, but not those behind its hull of competing phases."]}}